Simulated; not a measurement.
{"formula": "BaSr2CaPt", "space_group": "P4/mmm", "property": "optical response and colour of a metal", "method": {"name": "r²SCAN", "program": "dft", "known_error": "In our tests on 21 metals, its reflectance near 633 nm missed the measured one by 4 percentage points in the median, but by 19 to 28 in copper, TiN and AuAl₂, and in an earlier test by 38 in VN."}, "notes": ["The spectrum is that of independent particles, without local fields or spin–orbit coupling. The free electrons' damping isn't calculated, but taken as 0.1 eV. The transitions between bands are smeared by 0.1 eV, and their lifetimes, which would smooth peaks and dips, are left out.", "A reflectance is a flat surface's at normal incidence, and the colour is that of its mirror reflection in daylight. They and ε are means over polarisations. The film is free-standing and has that mean ε, and the sunlight is AM1.5G. The sphere is far smaller than the wavelength, and a value for a range is a mean over photon energy. The dip is the lowest clear local minimum from 390 to 750 nm, and its place is only rough.", "These are the figures of the magnetic order that is given, and can change much with that order. The plasma energy and colour can be far off if the moments are false.", "The lowest plasmon is taken as the first energy at which ε₁ rises through zero with an ε₂ under 2, or under 5 if that zero is sharp. The strongest peak of energy loss can lie far higher."], "caution": "The crystal's structure or ground state is in some doubt; see the notes after the results.", "values": {"unscreened_plasma_energy_of_free_electrons_eV": 2.61, "least_unscreened_plasma_energy_over_polarisations_eV": 2.46, "polarisation_of_plasmon_and_onset": "along c", "lowest_plasmon_eV": 7.16, "interband_onset_eV": null, "reflectance_percent": {"450 nm": 40, "550 nm": 50, "633 nm": 49, "650 nm": 50}, "permittivity_at_633_nm": {"ε1": -2.9, "ε2": 9.7}, "dip_in_reflectance": {"wavelength_nm": 420, "reflectance_percent": 34}, "interband_ε2": {"0.5 eV": 31, "0.75 eV": 30, "1 eV": 26, "1.25 eV": 17, "1.5 eV": 13, "2 eV": 9.6, "3 eV": 5.4, "5 eV": 1.9}, "plasmonic_quality_−ε1/ε2_at_633_nm": 0.3, "colour_CIELAB": {"L*": 76, "a*": -8, "b*": 8, "C*": 11}, "sunlight_absorbed_by_an_opaque_piece_percent": 46, "daylight_through_a_10_nm_film_percent": 43, "width_of_hyperbolic_range_eV": 0.0, "absorption_of_a_small_sphere_in_water_um2_per_um3": {"400 to 700 nm": 38, "700 to 1350 nm": 9.5}, "mean_interband_ε2_from_800_to_2500_nm": 23}, "structure": {"cell": {"a": 6.074, "c": 5.804}, "sites": [["Ba", "1a", 0, 0, 0], ["Sr", "2e", 0, 0.5, 0.5], ["Ca", "1c", 0.5, 0.5, 0], ["Pt", "1d", 0.5, 0.5, 0.5]], "relaxed_in": "r²SCAN", "starting_structure": "a calculated one from the Alexandria database"}, "ground_state": {"method": "r²SCAN", "program": "dft", "energy_above_hull_meV_per_atom": 55, "magnetic_order": "ferromagnetic", "kind_of_order_is_decided_in_this_method": false}, "notes_on_the_results": {"notes": ["The free electrons' plasma energy is 2.61 eV (2.5 across c and 2.9 along c). The plasmon is given for light polarised along c, where the crystal conducts best. That polarisation's ε₁ first rises through zero at 4.50 eV, but with an ε₂ of 2.1 that is too damped to count as a plasmon. With such a loss a zero counts only if its width is under a fifth of its energy, and this one's width is 1.18 eV. The lowest zero that is sharp, or has little loss, is the plasmon at 7.16 eV. By axis, the lowest plasmons are: 5.18 eV (a zero at 0.62 eV is too damped) across c and 7.16 eV (a zero at 4.50 eV is too damped) along c.", "Up to 8 eV, the mean ε₂ of the transitions between bands has local peaks of 5.8 at 3.2 eV and 2.5 at 5.6 eV. For light polarised along c, the ε₂ of the transitions between bands is already over 1 at 0.3 eV, the lowest energy that is looked at, so no onset is given. A clear window, in which it stays under 1 just above the plasmon, is looked for only where the plasmon lies under 5 eV.", "Between 0.5 and 5 eV, a small sphere of it in water absorbs with its most prominent peak at 3.88 eV, where its cross-section for each volume is 121 μm² per μm³ and ε is −2.6 + 2.7i for the polarisation that absorbs most. The sphere's plasmon needs ε₁ near −3.5 and a small ε₂.", "From 6.83 eV to 7.16 eV, ε₁ is negative for one polarisation and positive for another, and that is the widest of several such stretches. But to count as hyperbolic it has to be larger in size than ε₂ in both, and no such range is 0.05 eV wide. Within that stretch it comes nearest at 6.90 eV, where ε is 0.06 + 1.1i across c and −0.07 + 1.2i along c.", "The remaining notes are on the crystal's structure and ground state.", "The magnetic order is undecided, since the lowest states are too close to rank with confidence. DFT often gives a metal weak moments that the real one lacks, so this one's may not be real."]}, "run_times": {"this_property": ["r²SCAN single point with independent-particle optics (5 atoms, 384 k-points, 96-point k-mesh for the optics, 111 bands, k·p interpolation between the k-points, spin-polarised): 2.0 min on 4 vCPUs (Intel Xeon)."]}}